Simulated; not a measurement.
{"formula": "NiRhTeO6", "space_group": "P4_2nm", "property": "phonon spectrum", "method": {"name": "harmonic phonons by finite displacements in r²SCAN+U", "program": "The DFT code for the forces and phonopy 4.13 for the interpolation, with our own scripts for the force constants and sums", "known_error": "In our tests of r²SCAN on magnetic insulators, mostly with a U, the highest optical frequency at Γ, without any longitudinal shift, was typically 1% from the measured one and at worst 35% (17 crystals), and the entropy, which lacks the spins' part, up to 22% too low (4)."}, "notes": ["The force constants are from frozen waves at 6 distinct wavevectors, on a superlattice that is at least 9 Å across.", "On a superlattice under 10 Å across the displacements may be off by 5% or more, since it has few of the long waves on which they rest.", "The sums over the modes are given whether or not the crystal survives to each temperature, and leave out anharmonicity, thermal expansion and the spins' part.", "An instability between the calculated wavevectors could be missed, as could a weak one to a uniform strain.", "The Debye temperature is that of a Debye spectrum with the same mean frequency, and can lie far from the usual one, which rests on the sound waves.", "The dispersion's lines are in the reciprocal axes of the conventional cell, and run from Γ up to the wave that doubles the primitive cell. A point with * is interpolated, which is least sure for the lowest branches, and can make a real mode imaginary. On a superlattice under 10 Å across, a low mode with * can be off by half or more, as one was in our test of HfVGe. Without the LO–TO splitting, its longitudinal modes may be too low at ζ = 0, and any interpolated point is less sure.", "The values leave out spin–orbit coupling.", "The remaining notes are on the crystal's structure and ground state.", "The magnetic orders were compared without spin–orbit coupling, which is strong on Rh, and can change which is lowest.", "r²SCAN+U can choose the wrong magnetic order, or give one to a crystal that really has none."], "caution": "Some of these results are doubtful; see the notes after them.", "structure": {"cell": {"a": 4.571, "c": 9.202}, "sites": [["Ni", "2a", 0, 0, 0], ["Rh", "2a", 0, 0, 0.3333], ["Te", "2a", 0, 0, 0.667], ["O", "4c", 0.1907, 0.1907, 0.5031], ["O", "4c", 0.1962, 0.1962, 0.8298], ["O", "4c", 0.2003, 0.2003, 0.1677]], "relaxed_in": "r²SCAN+U (U = 2.4 eV on Ni)", "starting_structure": "a calculated one from the Alexandria database"}, "values": {"has_imaginary_modes": false, "highest_frequency_cm-1": 737, "optical_frequencies_at_gamma_cm-1": [115, 119, 119, 160, 160, 194, 220, 227, 227, 245, 245, 260, 263, 275, 275, 277, 287, 287, 298, 308, 308, 325, 326, 326, 328, 363, 377, 463, 463, 499, 499, 504, 523, 523, 529, 532, 532, 546, 550, 579, 586, 586, 613, 641, 648, 648, 655, 707, 720, 726, 735], "frequencies_at_zone_boundary_cm-1": {"Z": [65, 65, 72, 72, 142, 142, 161, 161, 191, 191, 211, 211, 242, 242, 258, 258, 262, 262, 284, 284, 303, 303, 314, 314, 323, 323, 333, 333, 372, 372, 468, 468, 493, 493, 524, 524, 529, 529, 536, 536, 547, 547, 586, 586, 598, 598, 646, 646, 647, 647, 713, 713, 732, 732], "M": [109, 109, 143, 143, 147, 147, 168, 168, 191, 191, 223, 223, 249, 249, 250, 250, 270, 270, 280, 280, 288, 288, 293, 293, 303, 303, 337, 337, 374, 374, 477, 477, 508, 508, 514, 514, 527, 527, 538, 538, 545, 545, 564, 564, 600, 600, 650, 650, 677, 677, 713, 713, 732, 732], "A": [122, 122, 127, 127, 157, 157, 177, 191, 206, 206, 222, 230, 232, 232, 239, 239, 241, 257, 268, 274, 278, 278, 290, 294, 334, 336, 350, 350, 363, 363, 487, 487, 499, 499, 506, 517, 524, 524, 538, 540, 549, 549, 560, 568, 600, 600, 650, 650, 676, 678, 710, 715, 729, 735], "X": [128, 128, 156, 156, 171, 171, 173, 173, 194, 194, 202, 202, 217, 217, 251, 251, 256, 256, 287, 287, 306, 306, 310, 310, 318, 318, 333, 333, 367, 367, 470, 470, 492, 492, 518, 518, 525, 525, 545, 545, 574, 574, 596, 596, 616, 616, 637, 637, 664, 664, 714, 714, 733, 733], "R": [129, 129, 158, 158, 165, 165, 186, 186, 200, 200, 205, 205, 225, 225, 244, 244, 256, 256, 270, 270, 284, 284, 301, 301, 331, 331, 350, 350, 362, 362, 475, 475, 492, 492, 516, 516, 527, 527, 545, 545, 577, 577, 597, 597, 610, 610, 637, 637, 665, 665, 714, 714, 733, 733]}, "dispersion_cm-1": {"(ζ, 0, 0)": {"ζ = 0": [0, 0, 0, 115, 119, 119, 160, 160, 194, 220, 227, 227, 245, 245, 260, 263, 275, 275, 277, 287, 287, 298, 308, 308, 325, 326, 326, 328, 363, 377, 463, 463, 499, 499, 504, 523, 523, 529, 532, 532, 546, 550, 579, 586, 586, 613, 641, 648, 648, 655, 707, 720, 726, 735], "ζ = 1/4*": [69, 94, 111, 136, 142, 151, 161, 174, 177, 209, 212, 219, 229, 252, 259, 259, 267, 272, 278, 287, 291, 294, 308, 314, 317, 323, 327, 340, 355, 378, 466, 471, 492, 498, 509, 520, 525, 530, 543, 546, 556, 563, 580, 581, 598, 620, 637, 644, 653, 661, 713, 718, 728, 737], "ζ = 1/2": [128, 128, 156, 156, 171, 171, 173, 173, 194, 194, 202, 202, 217, 217, 251, 251, 256, 256, 287, 287, 306, 306, 310, 310, 318, 318, 333, 333, 367, 367, 470, 470, 492, 492, 518, 518, 525, 525, 545, 545, 574, 574, 596, 596, 616, 616, 637, 637, 664, 664, 714, 714, 733, 733]}, "(ζ, ζ, 0)": {"ζ = 0": [0, 0, 0, 115, 119, 119, 160, 160, 194, 220, 227, 227, 245, 245, 260, 263, 275, 275, 277, 287, 287, 298, 308, 308, 325, 326, 326, 328, 363, 377, 463, 463, 499, 499, 504, 523, 523, 529, 532, 532, 546, 550, 579, 586, 586, 613, 641, 648, 648, 655, 707, 720, 726, 735], "ζ = 1/4*": [76, 96, 138, 153, 163, 168, 170, 174, 182, 202, 205, 208, 222, 226, 260, 262, 264, 274, 278, 285, 293, 298, 305, 310, 318, 318, 328, 346, 347, 381, 472, 472, 493, 505, 508, 525, 530, 532, 534, 540, 547, 568, 580, 589, 593, 619, 641, 650, 656, 664, 699, 729, 731, 736], "ζ = 1/2": [109, 109, 143, 143, 147, 147, 168, 168, 191, 191, 223, 223, 249, 249, 250, 250, 270, 270, 280, 280, 288, 288, 293, 293, 303, 303, 337, 337, 374, 374, 477, 477, 508, 508, 514, 514, 527, 527, 538, 538, 545, 545, 564, 564, 600, 600, 650, 650, 677, 677, 713, 713, 732, 732]}, "(0, 0, ζ)": {"ζ = 0": [0, 0, 0, 115, 119, 119, 160, 160, 194, 220, 227, 227, 245, 245, 260, 263, 275, 275, 277, 287, 287, 298, 308, 308, 325, 326, 326, 328, 363, 377, 463, 463, 499, 499, 504, 523, 523, 529, 532, 532, 546, 550, 579, 586, 586, 613, 641, 648, 648, 655, 707, 720, 726, 735], "ζ = 1/4*": [34, 34, 74, 100, 100, 129, 176, 176, 194, 198, 219, 219, 226, 253, 253, 268, 268, 275, 280, 286, 286, 310, 311, 311, 321, 325, 325, 334, 366, 376, 465, 465, 496, 496, 515, 524, 524, 530, 534, 534, 547, 549, 584, 586, 586, 610, 642, 648, 648, 651, 709, 717, 729, 735], "ζ = 1/2": [65, 65, 72, 72, 142, 142, 161, 161, 191, 191, 211, 211, 242, 242, 258, 258, 262, 262, 284, 284, 303, 303, 314, 314, 323, 323, 333, 333, 372, 372, 468, 468, 493, 493, 524, 524, 529, 529, 536, 536, 547, 547, 586, 586, 598, 598, 646, 646, 647, 647, 713, 713, 732, 732]}}, "density_of_states": {"bin_width_cm-1": 40, "percent_of_modes": [0, 1, 3, 5, 9, 8, 10, 10, 7, 3, 0, 3, 6, 11, 7, 4, 6, 3, 5]}, "mean_frequency_cm-1": 396, "mean_frequency_by_element_cm-1": {"Ni": 244, "Rh": 272, "Te": 234, "O": 469}, "debye_temperature_of_the_mean_frequency_K": 759, "widest_gap_cm-1": 82, "branch_groups": [{"branches": 30, "range_cm-1": [0, 381], "kinetic_energy_percent": {"O": 45, "Ni": 19, "Te": 18, "Rh": 18}}, {"branches": 16, "range_cm-1": [463, 621], "kinetic_energy_percent": {"O": 93}}, {"branches": 4, "range_cm-1": [636, 678], "kinetic_energy_percent": {"O": 93}}, {"branches": 4, "range_cm-1": [698, 737], "kinetic_energy_percent": {"O": 97}}], "zero_point_energy_meV_per_atom": 73.6, "vibrational_free_energy_meV_per_atom": {"50 K": 74, "100 K": 73, "200 K": 66, "298 K": 53, "600 K": -22, "1000 K": -176}, "vibrational_entropy_J_per_K_mol_atoms": {"50 K": 0.5, "100 K": 2.9, "200 K": 9.7, "298 K": 16.1, "600 K": 30.7, "1000 K": 42.8}, "isochoric_heat_capacity_J_per_K_mol_atoms": {"50 K": 1.5, "100 K": 6.1, "200 K": 13.8, "298 K": 18.2, "600 K": 22.8, "1000 K": 24.1}, "isochoric_specific_heat_at_298_K_J_per_g_K": 0.425, "mean_on_site_force_constant_N_per_m": {"Ni": 236, "Rh": 567, "Te": 531, "O": 236}, "rms_displacement_along_one_axis_at_298_K_Å": {"Ni": 0.059, "Rh": 0.048, "Te": 0.049, "O": 0.072}, "rms_displacement_along_one_axis_at_0_K_Å": {"Ni": 0.037, "Rh": 0.028, "Te": 0.027, "O": 0.053}, "rms_displacement_by_axis_at_298_K_Å": {"Ni": {"c": 0.053, "perpendicular to c": 0.062}, "Rh": {"c": 0.045, "perpendicular to c": 0.049}, "Te": {"c": 0.046, "perpendicular to c": 0.05}, "O": {"c": 0.062, "perpendicular to c": 0.076}}}, "ground_state": {"method": "r²SCAN+U", "program": "dft", "energy_above_hull_meV_per_atom": 20, "magnetic_order": "ferromagnetic", "kind_of_order_is_decided_in_this_method": false}, "notes_on_the_results": {"notes": ["With so small a gap the electrons are smeared by 0.15 eV, as a metal's are, which can put some of them across it.", "The band gap in r²SCAN+U is too small for Born charges, so the LO–TO splitting is left out near Γ, and the top of each band of modes may be too low. So may the highest frequency, and any gap between the bands may be too wide or not be real.", "The zone's boundary is listed only where a wave doubles the cell. The softest mode there has 38% of its kinetic energy on Te, 25% on Rh, 21% on O and 16% on Ni, and moves the atoms mostly perpendicular to c.", "The forces are those of its calculated ferromagnetic order at 0 K.", "The remaining notes are on the crystal's structure and ground state.", "The magnetic order is undecided, since the lowest states are too close to rank with confidence.", "The gap depends on the order: in r²SCAN+U and on the same k-points, another state, with opposed spins and no net moment, has a gap that is 0.07 eV wider.", "The crystal has moments on Rh, which has no U, and in our tests on such compounds so narrow a gap in r²SCAN+U was typically a seventh of HSE06's."]}, "run_times": {"this_property": ["r²SCAN+U single point, 75 runs (spin-polarised): from 34 s (18 atoms, 256 k-points) to 2.6 min (36 atoms, 128 k-points) on 16 vCPUs, summing to 2.1 h.", "phonopy, phonon spectrum and thermal properties from given force constants (18 atoms): 2 s on 4 vCPUs (AMD EPYC).", "phonopy, phonon density of states from given force constants (18 atoms): 2 s on 4 vCPUs (AMD EPYC).", "phonopy, phonon dispersion from given force constants (18 atoms): 2 s on 4 vCPUs (AMD EPYC).", "Together these used 34 vCPU-hours."]}}